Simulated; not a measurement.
{"step": "CH3CHO* → CH3CO* + H*", "face": "W(110)", "about": "Part of a network of reactions for the thermal atomic layer deposition of W on itself. The slab was cut from the crystal at rev-vdW-DF2's lattice (a = 3.172 Å), and is 6.7 Å thick, with its lowest 50% of atoms held. In rev-vdW-DF2's tests of this slab with Cl, CO and an adatom, a finer k-mesh than the energies' moved an energy of adsorption by up to 0.04 eV (2.1%), a wider cell (where the site was the same) by 0.010 eV (0.5%), and more held layers by 0.02 eV (0.8%), where the percentages are of those energies' mean size.", "method": "Plane-wave PAW DFT in our DFT code. rev-vdW-DF2 made the structures and vibrations, from starts that learned potentials proposed, and r²SCAN+rVV10, optB88-vdW and RPBE are single points on those structures. optB88-vdW is close kin to rev-vdW-DF2, so their agreement shows little, and RPBE has no dispersion, so it binds large fragments too weakly. A star marks what is adsorbed. Each fragment is alone in its cell on a clean face, where a film that grows is crowded and rough. Energies are electronic, with no zero-point energy unless they say so. The slab is W64, with its lowest 32 atoms held, in a cell of 1.14 nm² by 25 Å, with a dipole correction. Its k-mesh is 3×3 for structures and 3×3 for energies, which are extrapolated from a Gaussian smearing of 0.2 eV. Each energy had a search for lower electronic states. rev-vdW-DF2's also tested for a magnet, and the other methods have spin only where it found one. Wavenumbers are with the slab held still, so by the reduced mass the stretch of a bond to one of its atoms is too low, by up to about half where that atom is much the lighter. Reactants and products are each at their lowest found, and apart, from runs that aren't among those timed here. Free molecules and solids were relaxed in rev-vdW-DF2 too, in cells and meshes of their own, and each method has one cutoff for them and the slab. Atoms count as bonded within 1.22 times the sum of their covalent radii plus 0.1 Å, and hollows of different stacking aren't told apart.", "search": "The learned potential PET-MAD began 18 scans and 40 guesses with the bonds half made, and refined the lowest, which it also tried at 24 other places. Another learned potential climbed from 32 copies of the lowest tops. DFT tried 4 of the lowest paths, and a lower one may exist. Moves between sites and conformers are taken to be faster than the step. One calculator jumped between all these structures, which is the likely cause of any warning on its trajectory's energy.", "known_errors": ["Against 15 barriers of small molecules on Ru, Rh, Ir and NiAl, derived from measurements (three are those of functionals that match molecular beams, one of them RPBE), the mean absolute error was 0.41 eV (46% of the mean size) in rev-vdW-DF2, 0.50 (55%) in r²SCAN+rVV10, 0.35 (39%) in optB88-vdW and 0.16 (18%) in RPBE. On average rev-vdW-DF2 put the 7 from the gas 0.56 eV (77%) too low, the 5 splittings on the surface 0.29 eV (31%) too low and the 3 recombinations 0.28 eV (22%) too high. In rev-vdW-DF2, 29 differences between them of over 0.2 eV (0.87 on average) were 58% off, and 86% had the right sign. So rev-vdW-DF2 missed our pass mark (0.2 eV and 25%, with differences under 50% off and 85% right in sign). RPBE met it. Trends between faces are barely tested. No measured case had a halogen, a precursor or a large ligand, or was on Mo or a silicide.", "A random 162 steps were searched again on PET-MAD alone, about three times as hard and from another seed. In rev-vdW-DF2 its top was over 0.1 eV lower (about 14% of a typical barrier) in 24, and that much higher in 11. Only 10 of the lower ones were converged saddles that lead to the products, and those were at most 0.5 eV lower.", "As a test of the program alone, VASP made r²SCAN+rVV10 single points on the same structures for 1099 steps of smaller fragments without spin. Its barriers differed from our DFT code's by a mean 0.004 eV (0.6% of their mean size), and by at most 0.03."], "outcome": "The top is a saddle that was converged on DFT's forces, with a negative curvature along its mode. DFT relaxations from its two sides gave the structures before and after it. Those could stop at 0.05 eV/Å, so either may be a shelf and no true minimum.", "top_above_the_reactants_eV": {"rev-vdW-DF2": 0.23, "r²SCAN+rVV10": 0.24, "optB88-vdW": 0.26, "RPBE": 0.25, "range": "0.03 eV, 12% of their mean size (0.03 eV without RPBE)"}, "top_above_the_free_molecule_eV": {"rev-vdW-DF2": -1.98, "r²SCAN+rVV10": -2.34, "optB88-vdW": -1.88, "RPBE": -0.98, "range": "1.36 eV, 76% of their mean size (0.46 eV without RPBE)", "signs": "agree"}, "reaction_energy_eV": {"rev-vdW-DF2": -0.69, "r²SCAN+rVV10": -0.77, "optB88-vdW": -0.66, "RPBE": -0.66, "range": "0.11 eV, 16% of their mean size (0.11 eV without RPBE)", "signs": "agree"}, "rates": {"about": "By transition-state theory, at kT/h over the highest in free energy of the top and the two sides, with no tunnelling, diffusion or count of equivalent paths. Where two fragments meet, a constant is per site, and is to be multiplied by both coverages. The adsorbate's atoms vibrate harmonically on a rigid slab, with imaginary modes and those under 50 cm⁻¹ raised to that, which understates the entropy of what is loosely bound.", "°C": [200, 300, 400], "forward": {"rev-vdW-DF2_zero_point_change_to_the_top_eV": -0.12, "rev-vdW-DF2_prefactor_over_the_top_at_300_°C_per_s": "1.3e+13", "log10_rate_constant_per_s": {"rev-vdW-DF2": [11.8, 12.1, 12.3], "r²SCAN+rVV10": [11.8, 12.1, 12.3], "optB88-vdW": [11.5, 11.9, 12.1], "RPBE": [11.6, 11.9, 12.2], "range": [0.3, 0.2, 0.2], "range_without_RPBE": [0.3, 0.2, 0.2]}}, "backward": {"rev-vdW-DF2_zero_point_change_to_the_top_eV": -0.01, "rev-vdW-DF2_prefactor_over_the_top_at_300_°C_per_s": "1.2e+13", "log10_rate_constant_per_s": {"rev-vdW-DF2": [3.3, 5.1, 6.3], "r²SCAN+rVV10": [2.4, 4.3, 5.6], "optB88-vdW": [3.3, 5.0, 6.3], "RPBE": [3.4, 5.1, 6.3], "range": [1.0, 0.8, 0.7], "range_without_RPBE": [0.9, 0.8, 0.7]}}, "from_the_gas": {"about": "Of an ideal gas that is trapped at every collision, and then either leaves or takes this step, on 15 sites a nm².", "collisions_per_site_and_s_at_10_Pa": [12000.0, 11000.0, 10000.0], "log10_chance_per_collision": {"rev-vdW-DF2": [0.0, 0.0, 0.0], "r²SCAN+rVV10": [0.0, 0.0, 0.0], "optB88-vdW": [0.0, 0.0, 0.0], "RPBE": [0.0, 0.0, 0.0], "range": [0.0, 0.0, 0.0], "range_without_RPBE": [0.0, 0.0, 0.0]}}}, "in_rev-vdW-DF2": {"apart": {"CH3CHO*": "C to 3 W; H to 1 W; O to 2 W", "CH3CO*": "C to 3 W; O to 2 W", "H*": "H to 3 W"}, "along_the_path": {"before": {"eV_against_the_top_on_the_structures_mesh": -0.24, "parting_C5–H6_Å": 1.18, "bonded": "C to 3 W; H to 1 W; O to 2 W"}, "top": {"eV_against_the_top_on_the_structures_mesh": 0.0, "parting_C5–H6_Å": 1.57, "bonded": "C to 3 W; H to 1 W; O to 2 W"}, "after": {"eV_against_the_top_on_the_structures_mesh": -0.89, "parting_C5–H6_Å": 2.77, "bonded": "C to 3 W; H to 2 W; O to 2 W"}}, "at_the_top": {"bonds_to_the_slab_Å": {"C5–W(s)": [2.19, 2.46, 2.5], "H6–W(s)": [1.8], "O7–W(s)": [2.1, 2.17]}, "own_bonds_Å": {"C1–H2": 1.1, "C1–H3": 1.1, "C1–H4": 1.1, "C1–C5": 1.51, "C5–O7": 1.44}, "bader_charge_e": -1.16, "bader_charges_e": {"C1": 0.03, "H2": 0.03, "H3": 0.03, "H4": 0.02, "C5": -0.05, "H6": -0.15, "O7": -1.06}, "work_function_eV": {"clean": 5.02, "with_it": 4.66}, "d_band_centre_of_the_bonded_atoms_when_clean_eV": 0.0, "largest_move_of_a_slab_atom_Å": 0.1, "wavenumbers_cm-1": "891i 96 146 176 215 268 372 401 542 710 791 981 1027 1085 1343 1411 1415 1760 2921 2995 3026", "structure_Å": "C1 0.00 0.00 3.03; H2 -0.40 -0.99 3.29; H3 -0.35 0.72 3.79; H4 1.10 -0.04 3.06; C5 -0.49 0.42 1.66; H6 -0.30 1.98 1.77; O7 -1.92 0.45 1.63; W(s) -1.83 -0.93 0.05; W(s) 0.09 1.77 0.03; W(s) 0.88 -0.86 0.06; W(s) -2.78 1.70 0.07"}}, "notes": ["No barrier was sought between the gas and its adsorbed state."], "run_times": ["a search for a fragment's poses with the learned potential PET-MAD (71 atoms): 250 s on 16 vCPUs (Intel Xeon).", "a search for a step's saddles with the learned potential PET-MAD (71 atoms): 197 s on 16 vCPUs (AMD EPYC).", "rev-vdW-DF2 search for a saddle and its ends in our DFT code, with the learned potential PET-MAD choosing the steps, 2 runs (71 atoms): 590 to 4,288 s each on 16 vCPUs (AMD EPYC, Intel Xeon).", "rev-vdW-DF2 relaxation of a slab in our DFT code (64 atoms): 78 s on 16 vCPUs (Intel Xeon).", "rev-vdW-DF2 single point on a slab in our DFT code, with a search for lower electronic states, 3 runs (64 to 71 atoms): 122 to 369 s each on 16 vCPUs (AMD EPYC, Intel Xeon).", "r²SCAN+rVV10 single point on a slab in our DFT code, with a search for lower electronic states, 2 runs (64 to 71 atoms): 151 to 152 s each on 16 vCPUs (AMD EPYC).", "optB88-vdW single point on a slab in our DFT code, with a search for lower electronic states, 2 runs (64 to 71 atoms): 45 to 183 s each on 16 vCPUs (AMD EPYC, Intel Xeon).", "RPBE single point on a slab in our DFT code, with a search for lower electronic states, 2 runs (64 to 71 atoms): 29 to 74 s each on 16 vCPUs (AMD EPYC, Intel Xeon).", "searches for saddles and their ends with a learned potential, and not DFT (71 atoms): 20 s on one shared H100.", "rev-vdW-DF2 force constants of an adsorbate by finite differences in our DFT code, 2 runs (71 atoms): 976 to 1,017 s each on 16 vCPUs (Intel Xeon)."]}